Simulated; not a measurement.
{"formula": "PtCuAu", "space_group": "Cmcm", "property": "band gap", "method": {"name": "HSE06, without phonons or spin–orbit coupling", "program": "dft", "known_error": "In our tests HSE06 closed several narrow gaps, of up to 0.3 eV, and an optical one of 0.75 eV. A zero can also be false where the real crystal has a lower symmetry."}, "values": {"band_gap_eV": 0.0, "band_gap_with_spin_orbit_eV": null}, "structure": {"cell": {"a": 3.754, "b": 11.889, "c": 4}, "sites": [["Pt", "4c", 0, 0.2467, 0.25], ["Cu", "4c", 0, 0.589, 0.25], ["Au", "4c", 0, 0.9208, 0.25]], "relaxed_in": "r²SCAN", "starting_structure": "a calculated one from the Alexandria database"}, "ground_state": {"method": "r²SCAN", "program": "dft", "energy_above_hull_meV_per_atom": 63, "band_gap_eV": 0.0, "band_gap_with_spin_orbit_eV": 0.0, "magnetic_order": "none"}, "notes_on_the_results": {"notes": ["HSE06 with spin–orbit coupling wasn't run, since so plain a metal would have no gap with it either."]}, "run_times": {"this_property": ["HSE06 single point with band energies (6 atoms, 300 k-points, bands at 10 k-points): 36 s on 16 vCPUs (Intel Xeon)."]}}